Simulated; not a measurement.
{"formula": "C6H8IN3O2", "space_group": "P-1", "property": "spin–orbit splittings at the band edges", "method": {"name": "r²SCAN with spin–orbit coupling", "program": "dft", "known_error": "In our tests on 11 semiconductors with no atom heavier than tellurium, r²SCAN's split-off energies were typically 5% under the measured ones (in Carrier and Wei, arXiv:cond-mat/0403409), while its gaps are usually too narrow, and its spin splittings have had only one test against measurement (Sakano et al., arXiv:1205.3005)."}, "notes": ["The bands, and so the gap, were made self-consistent with spin–orbit coupling, with no atom moved.", "The crystal has an inversion, which with time reversal keeps every level twofold, so no band's spins are split.", "Coordinates of k are in the reciprocal axes of the conventional cell.", "The remaining notes are on the crystal's structure and ground state.", "In a crystal of molecules, the gap in r²SCAN+rVV10 was typically 35 to 45% narrower than by G₀W₀ in our tests."], "values": {"r²SCAN_gap_without_the_coupling_eV": 2.5, "r²SCAN_gap_with_the_coupling_eV": 2.41, "valence_top_at": "near k = (0.46, 0.25, −0.21)", "conduction_bottom_at": "near k = (0.5, 0.08, −0.08)", "valence_spin_splitting_meV": 0, "valence_spin_splitting_coefficient_α_eV_Å": 0, "conduction_spin_splitting_meV": 0, "conduction_spin_splitting_coefficient_α_eV_Å": 0}, "structure": {"cell": {"a": 6.202, "b": 7.55, "c": 9.438, "alpha": 85.59, "beta": 84.99, "gamma": 73.12}, "sites": [["C", "2i", 0.0705, 0.0402, 0.3278], ["C", "2i", 0.0956, 0.1938, 0.9086], ["C", "2i", 0.1124, 0.2011, 0.7475], ["C", "2i", 0.2583, 0.7481, 0.3589], ["C", "2i", 0.2658, 0.0248, 0.3935], ["C", "2i", 0.3227, 0.5441, 0.3574], ["H", "2i", 0.0645, 0.719, 0.0468], ["H", "2i", 0.1307, 0.0522, 0.9531], ["H", "2i", 0.0932, 0.342, 0.7038], ["H", "2i", 0.2424, 0.4855, 0.4498], ["H", "2i", 0.2746, 0.1142, 0.7066], ["H", "2i", 0.2736, 0.4973, 0.262], ["H", "2i", 0.3277, 0.1348, 0.4249], ["H", "2i", 0.5049, 0.4903, 0.3617], ["O", "2i", 0.0767, 0.6503, 0.6725], ["O", "2i", 0.2482, 0.8081, 0.7829], ["N", "2i", 0.0667, 0.8616, 0.3062], ["N", "2i", 0.0946, 0.7978, 0.7116], ["N", "2i", 0.3801, 0.8441, 0.4125], ["I", "2i", 0.3527, 0.2947, 0.9857]], "relaxed_in": "r²SCAN+rVV10", "starting_structure": "a measured one from the Crystallography Open Database"}, "ground_state": {"method": "r²SCAN+rVV10", "program": "dft", "energy_above_hull_meV_per_atom": 404, "magnetic_order": "none"}, "notes_on_the_results": {"notes": ["Without the coupling, neither edge is a threefold level that lies clear of the other bands, so no split-off energy is given.", "The remaining notes are on the crystal's structure and ground state.", "Its volume ends 8% smaller than in the measured structure from which it began. The calculation leaves out thermal and zero-point expansion."]}, "run_times": {"this_property": ["r²SCAN single point, 2 runs (40 atoms): 6 s (24 k-points) and 13 s (96 k-points) on 16 vCPUs (AMD EPYC).", "r²SCAN single point with band energies, 3 runs (40 atoms, 24 k-points): from 9 s (bands at 30 k-points) to 14 s (bands at 117 k-points) on 16 vCPUs (AMD EPYC), summing to 34 s.", "r²SCAN+SOC single point with band energies (40 atoms, 24 k-points, with a search for the band edges over many further k-points): 20 s on 16 vCPUs (AMD EPYC).", "Together these used 19 vCPU-minutes."]}}